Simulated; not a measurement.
{"formula": "K4MgPu3O12", "space_group": "Im-3m", "property": "magnetic ground state among collinear orders", "method": {"name": "r²SCAN", "program": "dft", "known_error": "On compounds of Ce, Yb and the actinides in our tests, it told rightly whether a magnet has a net moment or is an antiferromagnet in 29 of 41, and gave moments to 30 of 43 that have no magnetic order."}, "notes": ["The moments are spins alone, and a site's is that within a sphere whose radius is about 0.4 of its atom's shortest bond.", "A label such as O1 counts that element's sites, in the structure's order.", "The values with spin–orbit coupling rest on a further run, with no atom moved and the spins started along c. All the others leave it out. A small change in an actinide's spin doesn't show that the coupling matters little.", "A partly filled 5f shell has several states in r²SCAN, and a calculation can end in one that is up to 0.1 eV per atom above the lowest, with another gap and another ranking of the magnetic orders.", "The moments on plutonium are the spins alone, without the orbital moment, which opposes the spin and is usually as large or larger. The real moments on plutonium, and their order, may be quite different, or they may vanish.", "r²SCAN puts the filled 5f levels of plutonium too high and the empty ones too low, so the real gap may be much wider than r²SCAN's, as it was by 1.5 to 2 eV in our tests of three dioxides.", "The ground state's two gaps alone don't show whether spin–orbit coupling has inverted the bands.", "With spin–orbit coupling a gap in r²SCAN is usually too narrow, unless the bands are inverted, so it needn't be nearer the real one than the gap without."], "caution": "Some of these results are doubtful; see the notes after them.", "structure": {"cell": {"a": 8.371}, "sites": [["K", "8c", 0.25, 0.25, 0.25], ["Mg", "2a", 0, 0, 0], ["Pu", "6b", 0, 0.5, 0.5], ["O", "12d", 0.25, 0, 0.5], ["O", "12e", 0.2667, 0, 0]], "relaxed_in": "r²SCAN", "starting_structure": "a calculated one from the Alexandria database"}, "values": {"magnetic_order": "ferromagnetic", "kind_of_order_is_decided_in_this_method": true, "net_moment_μB_per_formula_unit": 6.0, "magnetisation_T": 0.24, "site_moments_μB": {"Pu": 2.0, "O1": -0.1, "O2": -0.13}, "with_spin_orbit": {"sizes_of_spin_moments_μB": {"Pu": 1.84}, "net_spin_moment_μB_per_formula_unit": 5.65}, "without_it_on_the_same_k_points": {"sizes_of_spin_moments_μB": {"Pu": 2.0}, "net_spin_moment_μB_per_formula_unit": 6.0}, "list_of_orders": [{"order": "parallel spins", "energy_meV_per_magnetic_atom": 0}, {"order": "spins opposed in 1/6 of the Pu–Pu pairs at 4.19 Å and 1/3 at 5.92 Å", "energy_meV_per_magnetic_atom": 7.1}, {"order": "spins opposed in 1/3 of the Pu–Pu pairs at 4.19 Å and half at 5.92 Å", "energy_meV_per_magnetic_atom": 14.3}, {"order": "spins opposed in 1/3 of the Pu–Pu pairs at 4.19 Å and 2/3 at 5.92 Å", "energy_meV_per_magnetic_atom": 14.5}, {"order": "spins opposed in all of the Pu–Pu pairs at 4.19 Å and none at 5.92 Å", "energy_meV_per_magnetic_atom": 47}]}, "ground_state": {"method": "r²SCAN", "program": "dft", "energy_above_hull_meV_per_atom": 42}, "notes_on_the_results": {"notes": ["By their coarse meshes of k-points, the list's energies can be several meV off.", "The pairs that O bridges at over 140° are Pu–O–Pu at 4.19 Å (180°).", "This is the lowest state found from seven collinear starts. The list's distances and energies, per Pu, are from rougher runs with fewer k-points, on the structure relaxed from parallel spins. With the full k-points, and relaxed only where that promised a gain, the best other state of short period (spins opposed in 1/3 of the pairs at 4.19 Å and half at 5.92 Å) lies 14.1 meV per Pu higher. An order that turns over less often, as with two layers up and two down, or unevenly, as with one spin in four, lies closer to parallel spins, at +6.9 meV per Pu with the full k-points, but isn't counted as the best other state. The list leaves out further states, from +30 up."]}}